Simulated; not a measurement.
{"formula": "AgCuAl2S4", "space_group": "I-42m", "property": "point defect", "of": {"defect": "Ag vacancy"}, "method": {"name": "r²SCAN supercell at one k-point, searched from several starting structures in PBEsol, corrected for its size, and set against HSE06's band edges", "program": "VASP 6.6.1, with our DFT code for the band edges and the permittivity, and pydefect 0.10.1 for the correction"}, "notes": ["Charges from +1 to −1 were calculated, in a supercell of 48 atoms whose images lie 10.1 Å apart. There, at one mean-value k-point, away from Γ, VASP relaxed six defect structures with PBEsol, and then, with r²SCAN, the best at each charge that the defect held. A relaxation stops, often at its first step in the second functional, once it is predicted to gain under 4 meV more in the first or 8 meV in the second, and that gain is counted. One that runs out of steps may have up to 50 meV left. The size correction (after Kumagai and Oba) uses a static permittivity of 7.4 to 7.9 by axis.", "The remaining notes are on the crystal's structure and ground state.", "r²SCAN puts Cu's and Ag's filled d levels too high, so such a compound's gap is typically 0.6 to 1.1 eV too narrow, and can close."], "caution": "Some of these results are doubtful; see the notes after them.", "structure": {"cell": {"a": 5.307, "c": 11.192}, "sites": [["Ag", "2a", 0, 0, 0], ["Cu", "2b", 0, 0, 0.5], ["Al", "4d", 0, 0.5, 0.25], ["S", "8i", 0.2329, 0.2329, 0.3651]], "relaxed_in": "r²SCAN", "starting_structure": "a calculated one from the Alexandria database"}, "values": {"host_band_gap_eV": 2.58, "stable_charges": [0, -1], "transition_levels": [{"charges": "0/-1", "above_valence_band_eV": 0.25, "below_conduction_band_eV": 2.33, "kind": "shallow acceptor"}], "formation_energy_with_fermi_level_at_valence_band_top_eV": {"0": 0.56, "-1": 0.81}, "formation_energy_with_fermi_level_in_mid_gap_eV": -0.48, "growth_for_these_energies": {"favours_the_defect": "most", "chemical_potentials_from_elements_at_0_K_eV": {"Ag": -0.5}, "in_equilibrium_with": ["the phases into which the crystal would decompose, in its place", "elemental S", "solid AgAlS₂ from the Materials Project", "solid CuAlS₂ from the Materials Project", "solid CuAl₅S₈ from the Materials Project"]}, "opposite_growth": {"chemical_potentials_from_elements_at_0_K_eV": {"Ag": 0.0}, "in_equilibrium_with": ["the phases into which the crystal would decompose, in its place", "elemental Ag"], "adds_to_formation_energy_eV": 0.5}}, "ground_state": {"method": "r²SCAN", "program": "our DFT code", "energy_above_hull_meV_per_atom": 39, "magnetic_order": "none"}, "notes_on_the_results": {"notes": ["Aligned by the mean electrostatic potential, HSE06's valence-band top lies 0.71 eV below r²SCAN's, and its conduction-band bottom 0.04 eV above r²SCAN's, whose gap is 1.82 eV with the supercell's settings. Unless it is said below, a deep level stays put while those edges move, so its depth changes by that edge's shift.", "The level (0/−1) is shallow: no deeper state of its hole was found by a search that began in PBEsol, and a hydrogen-like model with a calculated band mass of 1.1 free-electron masses binds it by roughly 0.25 eV.", "At a charge of −1, its 4 nearest S (at first 2.51 Å away) move about 0.15 Å inwards.", "These energies put the crystal 39 meV per atom above its competing phases of other formulas, so it is taken as level with them, which narrows the chemical potentials' range or fixes them.", "With the Fermi level less than 1.77 eV below the conduction-band bottom its energy is below zero, so it would form until it had pushed the Fermi level back.", "HSE06 often makes so wide a gap too narrow, by a few tenths of an eV or, in the widest, by over 2 eV, so levels may lie further from one edge or both than is given, and one just inside the true gap may be missed. The edges' error also passes into the formation energies of charged states, and of those with a shallow or localised carrier."], "on_the_method": {"known_error": "This sort of defect wasn't checked systematically, but donors' levels deeper than 0.1 eV were 0.4 eV from measured ones on average, and anion vacancies' 0.6 eV; formation energies were 0.5 eV off for Schottky and Frenkel pairs, nearly all in halides, and a like calculation of neutral oxygen vacancies was 0.8 eV off."}}, "run_times": {"this_property": ["Our DFT code, r²SCAN single point (8 atoms, 75 k-points): 5 s on 4 vCPUs (Intel Xeon 6975P-C).", "Our DFT code, HSE06 single point with band energies (8 atoms, 75 k-points, bands at 2 k-points): 33 s on 16 vCPUs (AMD EPYC).", "Our DFT code, r²SCAN single point with band energies (8 atoms, 147 k-points, bands at 4 k-points): 4 s on 4 vCPUs (Intel Xeon 6975P-C).", "Our DFT code, r²SCAN DFPT Γ-point phonons, permittivity and Born charges with their ground state (8 atoms, 5×5×5 k-mesh, further k-points of its own for the field's response): 32 s on 16 vCPUs (AMD EPYC).", "pydefect, finite-size charge corrections, 5 runs: 2 s each on 4 vCPUs (AMD EPYC), summing to 10 s.", "Its runs, timed or not, include those on the perfect crystal, and any on an element, but not those behind its hull of competing phases."]}}